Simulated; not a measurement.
{"formula": "Rb2LiCdBr5", "space_group": "Cmc2_1", "property": "band gap", "method": {"name": "HSE06, without phonons or spin–orbit coupling, but for the values that name the coupling", "program": "dft"}, "notes": ["Coordinates of k are in the reciprocal axes of the conventional cell."], "values": {"band_gap_eV": 4.13, "gap_type": "direct", "valence_top_at": "Γ", "conduction_bottom_at": "Γ", "least_direct_gap_eV": 4.13, "band_gap_with_spin_orbit_eV": 4.05}, "structure": {"cell": {"a": 4.309, "b": 19.371, "c": 13.558}, "sites": [["Rb", "4a", 0, 0.1097, 0], ["Rb", "4a", 0, 0.1292, 0.3796], ["Li", "4a", 0, 0.4355, 0.2444], ["Cd", "4a", 0, 0.2087, 0.6681], ["Br", "4a", 0, 0.067, 0.6462], ["Br", "4a", 0, 0.2847, 0.0321], ["Br", "4a", 0, 0.3076, 0.3095], ["Br", "4a", 0, 0.346, 0.6868], ["Br", "4a", 0, 0.4999, 0.398]], "relaxed_in": "r²SCAN+rVV10", "starting_structure": "a calculated one from the Alexandria database"}, "ground_state": {"method": "r²SCAN+rVV10", "program": "dft", "energy_above_hull_meV_per_atom": 17, "band_gap_eV": 3.41, "magnetic_order": "none"}, "notes_on_the_results": {"notes": ["The valence bands are as high at the zone-boundary point k = (0, 1, 0), to within 0.01 eV.", "The gap with spin–orbit coupling is HSE06's, less the 0.08 eV that the coupling takes from the gap in r²SCAN on this structure."], "on_the_method": {"known_error": "In our tests on ten ionic halides to which it gave 4 to 6 eV, HSE06 was 1.1 to 2.6 eV narrower than the measured band gap."}}, "run_times": {"this_property": ["HSE06 single point with band energies (18 atoms, 10 k-points, bands at 4 k-points): 23 s on 16 vCPUs (Intel Xeon).", "r²SCAN single point, 2 runs (18 atoms): 27 s (20 k-points) and 64 s (80 k-points) on 4 vCPUs (Intel Xeon).", "r²SCAN single point with band energies (18 atoms, 20 k-points, bands at 54 k-points): 29 s on 16 vCPUs (Intel Xeon).", "r²SCAN single point with band energies (18 atoms, 20 k-points, bands at 10 k-points): 36 s on 4 vCPUs (Intel Xeon).", "r²SCAN+SOC single point with band energies (18 atoms, 20 k-points, with a search for the band edges over many further k-points): 2.9 min on 16 vCPUs (Intel Xeon).", "Together these used 69 vCPU-minutes.", "Of these, the runs added for a study of the band edges with spin–orbit coupling (methods run: r²SCAN, r²SCAN+SOC) used 63 vCPU-minutes.", "A calculation may also rest on runs that weren't added for it."]}}